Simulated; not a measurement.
{"formula": "ZrS2", "space_group": "P-3m1", "property": "the gap and the moments in a hybrid functional", "method": {"name": "a hybrid functional, starting from the crystal as relaxed in r²SCAN+rVV10", "program": "dft", "settings": {"hybrid": "B3LYP"}, "run_in": "B3LYP", "as_run": ["The DFT code calculated the crystal as relaxed in r²SCAN+rVV10, with no atom moved, in B3LYP, which has 20% exact exchange at every range, with parameters fitted to molecules."], "in_general": "Bands and any moments are made self-consistent in the hybrid from the ground state's magnetic order, with atoms held and without spin–orbit coupling. The less a crystal screens, the more exact exchange it needs. In our tests against 125 nonmagnetic solids' measured gaps, HSE06 was mostly nearer where PBE0 gave under 5 eV, which averaged 0.5 too wide. PBE0 was nearer above. Beyond 6.5 eV both fell short. The DFT code gives the levels and the moments, and our own scripts find the band edges among them."}, "notes": ["The DFT code calculated the crystal as relaxed in r²SCAN+rVV10, with no atom moved, in B3LYP, which has 20% exact exchange at every range, with parameters fitted to molecules."], "structure": {"cell": {"a": 3.674, "c": 5.86}, "sites": [["Zr", "1a", 0, 0, 0], ["S", "2d", "1/3", "2/3", 0.2462]], "relaxed_in": "r²SCAN+rVV10", "starting_structure": "a calculated one from the Materials Project"}, "values": {"band_gap_by_B3LYP_in_eV": 2.09}, "notes_on_the_results": {"notes": ["Band gap (B3LYP): 2.09 eV, indirect, from a point near k = (0.06, 0.03, 0) to L. The least direct gap is 2.75 eV, at Γ. r²SCAN+rVV10's own gap is 1.16 eV, and its least direct gap is 1.80 eV. Here k is in the reciprocal axes of the conventional cell."]}, "run_times": {"this_calculation": ["B3LYP single point with band energies (3 atoms, 288 k-points, bands at 3 k-points): 17 s on 16 vCPUs (AMD EPYC)."]}}